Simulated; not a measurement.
{"material": "amorphous SiO₂/largely crystalline HfO₂ with an oxide layer of 50% Rb and 50% Zr", "family": "dipole layers between amorphous silica and largely crystalline hafnia", "design": {"dopant": "Rb", "codopant": "Zr", "share": 50}, "added_cations_1e14_per_cm2": {"Rb": 3.63, "Zr": 3.63}, "method": "Learned potentials made this structure. NEP89 quenched the two films, and PET-MAD relaxed them, and then, with every mass set to 25 u, melted the middle of the stack at 5000 K, held it at 3200 K for 4.5 ps, cooled it to 1400 K in 9 ps and then to 100 K, and relaxed it. r²SCAN at 500 eV (PAW, Γ point, dipole correction) then relaxed it for up to 12 steps, towards 0.12 eV/Å. Atoms tagged 0 stayed where the potentials put them, and those tagged 2 moved as one body. The undoped stacks' and crystalline oxides' values were calculated beforehand in the DFT code, with the same PAW files. A threshold shift is the vacuum step of a blank, which is the same stack with a layer of HfO₂, less this stack's.", "check_against_measurements": "This method missed its check: for six elements, differences between mean shifts were 0.32 V off, where 0.25 was allowed and predicting no change gives 0.44. That supports a large change's direction, and not its size. The other quantities are unchecked. No measured shift was compared for Rb. No measured shift was compared for Zr.", "limits": "There is no silicon channel, gate metal or fixed charge, and the layer was put at the interface by hand. The potentials have no explicit long-range electrostatics. PET-MAD's energies favour large dipoles more than r²SCAN's do, so it probably exaggerates differences between layers. The slab's free faces can set its gap. The melt's height is fixed by an assumed volume for each oxide, which the added thickness mostly repeats.", "note": "This is one small glass. Its step scatters from glass to glass by 0.6 to 1.2 V, depending on the layer, so only the mean of many is a prediction. A state's shares are as the DFT code divides it among the atoms, and another division would give other shares.", "zero_of_the_shifts": "The blank only adds HfO₂ to HfO₂, which should shift nothing, yet its vacuum step lies 0.26 ± 0.05 V from that of the stack with no layer, for an unknown cause. So the zero of these shifts is unsure by about that much, and those from the blank were mostly more negative than the measured ones.", "threshold_shift_of_all_cells_V": {"mean": -1.13, "standard_error": 0.084, "cells": 127, "mean_from_the_stack_with_no_layer": -0.869}, "r2SCAN": {"vacuum_step_hafnia_less_silica_eV": 1.181, "slab_gap_eV": 1.764, "highest_filled_state_shares": {"O": 0.95, "Si": 0.0, "Hf": 0.03, "Zr": 0.01, "Rb": 0.0}, "lowest_empty_state_shares": {"O": 0.55, "Si": 0.44, "Hf": 0.0, "Zr": 0.0, "Rb": 0.01}, "threshold_shift_V": -2.789, "largest_force_left_eV_per_angstrom": 0.471, "dopants": {"Rb": {"effective_coordination_number": 5.36, "oxygen_bond_angstrom": 2.899, "share_of_its_oxygens_on_Si": 0.71, "share_of_its_oxygens_on_Hf": 0.38}, "Zr": {"effective_coordination_number": 4.95, "oxygen_bond_angstrom": 2.055, "share_of_its_oxygens_on_Si": 0.62, "share_of_its_oxygens_on_Hf": 0.25}}, "Si_O_Si_bridges": 41, "oxygens_on_one_Si": 14, "O_O_bonds": 0}, "structure_from_the_learned_potentials": {"cell_angstrom": [10.5, 10.5, 29.0], "elements": "O O O Si O Si O Si O O O Si Si O Si O Si O O Si O O O Si Si O O O Si Si O Si O Si O Si O Si O Si O O Si O Si O O O O Si O O O O O O O O O O Si O Si O Si O O O O O Si O Hf Hf O Hf O O O O O O Hf O Hf Hf O Hf O Hf O O O O O Hf Hf Hf O O Hf O Hf O O O O Hf Hf O O O Hf O O O Hf O O Hf O O O Hf O O O O O O Hf O Hf O O O Hf O O Hf O O Hf O Zr O Zr Rb Zr O O O Rb O O O Rb O Rb O O Zr", "tags": "111010011010001111101001000000111001010101100100101101010011110010001110222112122122121111221112111212121121212122121122212221212111212212121221111111111111111111", "positions_angstrom": [[2.498, 5.769, 9.74], [5.409, 0.925, 16.285], [4.538, 0.477, 9.714], [3.048, 6.274, 8.34], [5.495, 5.593, 9.546], [3.704, 4.766, 5.874], [3.866, 1.414, 7.385], [5.262, 8.088, 11.674], [3.136, 1.225, 11.967], [5.513, 8.206, 5.26], [6.475, 5.05, 11.858], [8.765, 9.824, 6.193], [5.03, 0.634, 8.202], [2.208, 0.648, 5.436], [3.56, 0.092, 10.939], [9.084, 4.793, 12.402], [5.607, 7.085, 8.928], [1.779, 0.712, 14.085], [8.428, 1.599, 9.73], [8.962, 6.721, 6.384], [4.403, 6.738, 11.65], [8.94, 5.704, 7.663], [10.147, 10.12, 5.348], [2.429, 4.625, 10.903], [7.987, 1.631, 8.179], [7.657, 6.452, 5.413], [0.04, 3.918, 8.821], [5.44, 9.821, 7.31], [5.764, 9.775, 5.703], [8.961, 4.293, 8.46], [4.234, 9.356, 11.697], [0.38, 0.461, 14.943], [0.654, 1.431, 8.936], [3.611, 1.467, 5.785], [2.461, 5.691, 5.272], [5.133, 5.345, 11.143], [8.666, 0.412, 7.382], [6.439, 7.271, 14.533], [1.766, 6.825, 7.518], [1.427, 0.098, 8.785], [6.324, 6.992, 7.457], [8.228, 4.188, 9.892], [5.291, 2.32, 15.485], [6.371, 1.542, 8.252], [6.106, 6.777, 5.852], [10.152, 2.673, 11.14], [8.414, 3.063, 7.53], [5.112, 5.533, 5.449], [2.224, 10.029, 10.008], [1.471, 6.856, 5.909], [6.104, 8.068, 10.192], [9.67, 1.5, 14.712], [4.819, 0.511, 5.108], [3.94, 4.29, 11.408], [8.879, 8.308, 6.789], [7.593, 2.538, 12.1], [3.632, 4.993, 7.495], [3.628, 3.132, 5.462], [1.264, 5.143, 11.831], [7.919, 1.293, 17.645], [2.737, 1.876, 13.485], [6.059, 8.143, 13.077], [1.202, 9.896, 5.855], [1.726, 8.403, 5.375], [8.508, 2.83, 10.856], [1.096, 9.805, 7.459], [4.09, 7.516, 8.538], [7.354, 10.024, 5.376], [6.264, 5.689, 14.378], [2.102, 3.169, 10.204], [0.601, 2.828, 9.851], [10.402, 6.494, 5.642], [4.274, 9.384, 23.458], [9.531, 9.379, 23.47], [5.421, 0.631, 23.892], [3.366, 9.36, 19.737], [10.106, 2.067, 19.161], [0.495, 2.379, 22.074], [1.989, 9.298, 18.236], [5.747, 5.883, 22.073], [5.417, 4.134, 23.887], [2.24, 2.362, 18.33], [4.27, 5.88, 23.457], [8.277, 2.379, 21.887], [5.998, 0.457, 18.195], [1.612, 0.631, 22.356], [7.027, 4.146, 20.222], [0.597, 7.826, 18.645], [0.564, 6.207, 14.28], [8.127, 5.879, 19.786], [0.498, 9.38, 22.075], [8.272, 5.882, 21.886], [1.972, 0.569, 20.236], [10.05, 9.717, 18.97], [4.361, 4.277, 19.726], [1.607, 7.63, 22.352], [5.702, 4.34, 18.114], [3.597, 2.355, 19.824], [7.06, 7.645, 20.334], [2.981, 0.636, 23.831], [0.904, 0.665, 18.474], [0.174, 7.625, 23.885], [3.144, 5.909, 19.652], [5.417, 7.631, 23.889], [4.899, 3.595, 16.39], [7.345, 0.616, 20.106], [8.235, 0.631, 23.849], [5.563, 7.64, 17.929], [4.272, 2.38, 23.46], [4.322, 5.956, 17.809], [3.02, 5.877, 21.868], [7.676, 3.722, 17.694], [1.608, 4.129, 22.353], [3.026, 9.392, 21.87], [4.531, 0.515, 19.877], [5.752, 9.384, 22.078], [8.136, 2.512, 19.408], [6.9, 6.112, 18.193], [2.978, 4.132, 23.826], [9.529, 2.376, 23.47], [0.492, 5.878, 22.07], [9.534, 4.49, 19.505], [8.232, 7.631, 23.843], [6.862, 4.131, 22.369], [0.174, 4.128, 23.888], [7.1, 9.124, 18.159], [3.025, 2.378, 21.869], [9.488, 7.399, 19.724], [2.978, 7.633, 23.821], [0.791, 0.473, 16.49], [8.281, 9.218, 19.764], [1.919, 4.118, 20.28], [9.526, 5.877, 23.469], [5.573, 7.788, 15.8], [8.231, 4.13, 23.843], [8.281, 9.388, 21.887], [0.701, 3.92, 18.615], [0.178, 0.628, 23.89], [1.516, 5.871, 18.347], [6.867, 0.632, 22.372], [4.389, 7.584, 19.725], [5.751, 2.381, 22.079], [6.862, 7.632, 22.37], [1.885, 7.646, 20.267], [8.78, 2.742, 16.24], [4.151, 2.042, 14.282], [9.922, 7.643, 15.04], [3.291, 5.455, 15.273], [0.159, 4.439, 13.514], [8.95, 4.233, 14.812], [6.757, 2.662, 14.802], [1.882, 3.22, 13.514], [9.748, 6.774, 10.761], [8.003, 7.682, 14.622], [10.465, 9.455, 14.445], [4.582, 9.43, 17.972], [7.47, 0.152, 13.686], [5.545, 2.384, 18.754], [3.356, 9.551, 15.634], [10.238, 7.537, 16.886], [0.018, 3.462, 16.792], [7.396, 4.212, 13.462]]}, "structure_after_r2SCAN": {"cell_angstrom": [10.5, 10.5, 29.0], "elements": "O O O Si O Si O Si O O O Si Si O Si O Si O O Si O O O Si Si O O O Si Si O Si O Si O Si O Si O Si O O Si O Si O O O O Si O O O O O O O O O O Si O Si O Si O O O O O Si O Hf Hf O Hf O O O O O O Hf O Hf Hf O Hf O Hf O O O O O Hf Hf Hf O O Hf O Hf O O O O Hf Hf O O O Hf O O O Hf O O Hf O O O Hf O O O O O O Hf O Hf O O O Hf O O Hf O O Hf O Zr O Zr Rb Zr O O O Rb O O O Rb O Rb O O Zr", "tags": "111010011010001111101001000000111001010101100100101101010011110010001110222112122122121111221112111212121121212122121122212221212111212212121221111111111111111111", "positions_angstrom": [[2.54, 5.758, 9.751], [5.616, 0.719, 16.16], [4.556, 0.337, 9.678], [3.048, 6.274, 8.34], [5.533, 5.561, 9.525], [3.704, 4.766, 5.874], [3.866, 1.414, 7.385], [5.317, 7.994, 11.681], [3.31, 1.21, 11.876], [5.513, 8.206, 5.26], [6.552, 4.886, 11.828], [8.765, 9.824, 6.193], [5.03, 0.634, 8.202], [2.208, 0.648, 5.436], [3.605, -0.011, 10.921], [9.148, 4.157, 12.203], [5.609, 7.059, 8.932], [2.186, 0.54, 14.046], [8.496, 1.672, 9.695], [8.962, 6.721, 6.384], [4.494, 6.624, 11.671], [8.94, 5.704, 7.663], [10.147, 10.12, 5.348], [2.502, 4.477, 10.776], [7.987, 1.631, 8.179], [7.657, 6.452, 5.413], [0.04, 3.918, 8.821], [5.44, 9.821, 7.31], [5.764, 9.775, 5.703], [8.961, 4.293, 8.46], [4.242, 9.233, 11.686], [0.644, 0.412, 14.623], [0.738, 1.458, 8.721], [3.611, 1.467, 5.785], [2.461, 5.691, 5.272], [5.217, 5.238, 11.123], [8.666, 0.412, 7.382], [6.731, 7.106, 14.424], [1.766, 6.825, 7.518], [1.437, 0.09, 8.78], [6.324, 6.992, 7.457], [8.286, 4.217, 9.902], [5.585, 2.113, 15.378], [6.371, 1.542, 8.252], [6.106, 6.777, 5.852], [10.346, 2.411, 11.036], [8.414, 3.063, 7.53], [5.112, 5.533, 5.449], [2.2, 10.035, 10.029], [1.471, 6.856, 5.909], [6.125, 8.022, 10.186], [10.185, 1.663, 14.156], [4.819, 0.511, 5.108], [4.003, 4.195, 11.323], [8.879, 8.308, 6.789], [7.561, 2.337, 11.992], [3.632, 4.993, 7.495], [3.628, 3.132, 5.462], [1.24, 4.757, 11.681], [8.313, 1.098, 17.33], [3.043, 1.776, 13.43], [6.182, 8.038, 13.04], [1.202, 9.896, 5.855], [1.726, 8.403, 5.375], [8.674, 2.893, 10.969], [1.096, 9.805, 7.459], [4.09, 7.516, 8.538], [7.354, 10.024, 5.376], [6.457, 5.532, 14.294], [2.244, 3.093, 9.918], [0.688, 2.777, 9.735], [10.402, 6.494, 5.642], [4.775, 9.209, 23.169], [10.032, 9.204, 23.181], [5.922, 0.456, 23.603], [3.804, 9.212, 19.463], [10.496, 1.947, 18.678], [0.995, 2.204, 21.784], [2.447, 9.2, 17.874], [6.247, 5.708, 21.784], [5.918, 3.958, 23.598], [2.682, 2.183, 18.006], [4.771, 5.705, 23.168], [8.778, 2.204, 21.598], [6.436, 0.268, 17.973], [2.113, 0.456, 22.066], [7.505, 3.989, 19.934], [1.093, 7.685, 18.331], [0.567, 5.977, 13.883], [8.652, 5.686, 19.502], [0.998, 9.205, 21.786], [8.773, 5.707, 21.597], [2.421, 0.423, 19.939], [10.568, 9.559, 18.783], [4.839, 4.092, 19.481], [2.108, 7.454, 22.062], [6.195, 4.181, 17.901], [4.041, 2.195, 19.547], [7.497, 7.466, 19.98], [3.482, 0.46, 23.542], [1.343, 0.51, 18.175], [0.675, 7.45, 23.596], [3.623, 5.739, 19.397], [5.917, 7.456, 23.599], [5.252, 3.425, 16.243], [7.827, 0.428, 19.839], [8.736, 0.456, 23.559], [6.125, 7.47, 17.927], [4.772, 2.205, 23.171], [4.839, 5.815, 17.649], [3.52, 5.702, 21.579], [8.191, 3.542, 17.455], [2.109, 3.954, 22.064], [3.526, 9.216, 21.581], [4.978, 0.372, 19.62], [6.253, 9.209, 21.789], [8.544, 2.32, 19.172], [7.44, 5.897, 17.897], [3.478, 3.957, 23.537], [10.03, 2.201, 23.181], [0.993, 5.703, 21.781], [10.058, 4.326, 19.256], [8.732, 7.456, 23.554], [7.363, 3.956, 22.08], [0.674, 3.953, 23.598], [7.614, 8.999, 17.887], [3.525, 2.203, 21.58], [9.945, 7.229, 19.324], [3.478, 7.458, 23.531], [0.702, 0.469, 16.235], [8.783, 9.045, 19.491], [2.398, 3.925, 19.958], [10.027, 5.702, 23.18], [6.062, 7.682, 15.753], [8.732, 3.955, 23.554], [8.782, 9.213, 21.598], [1.178, 3.778, 18.286], [0.679, 0.453, 23.601], [2.009, 5.719, 18.044], [7.367, 0.457, 22.083], [4.839, 7.423, 19.585], [6.252, 2.206, 21.79], [7.362, 7.457, 22.081], [2.34, 7.506, 19.947], [9.285, 2.52, 16.108], [4.49, 1.933, 14.134], [10.242, 7.55, 14.725], [3.434, 5.244, 15.298], [0.303, 4.016, 13.456], [9.087, 4.067, 14.672], [7.066, 2.346, 14.719], [2.178, 3.105, 13.54], [9.586, 6.525, 11.06], [8.32, 7.443, 14.272], [10.633, 9.448, 14.086], [5.061, 9.207, 17.804], [7.816, -0.013, 13.437], [6.108, 2.218, 18.547], [3.827, 9.254, 15.414], [10.867, 7.468, 16.488], [0.519, 3.501, 16.387], [7.471, 3.928, 13.438]]}, "run_times": ["melt and quench of 2 cells with the learned potential PET-MAD, 64 runs (162 atoms): 2,123 to 4,220 s each on 4 vCPUs (AMD EPYC, Intel Xeon).", "r²SCAN relaxation, 127 runs (162 atoms): 100 to 1,238 s each on 16 vCPUs (AMD EPYC, Intel Xeon).", "HSE06 single point, 4 runs (162 atoms): 411 to 592 s each on 16 vCPUs (AMD EPYC)."]}